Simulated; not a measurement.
{"formula": "Ca4Ag5Sn3", "space_group": "Cm", "property": "relaxed structure and formation energy", "method": {"name": "r²SCAN", "program": "dft", "known_error": "On alloys and other crystals with few anions or none in our tests, it missed measured formation enthalpies by 0.05 eV per atom and volumes by 1.5% on average. Its competing phases and elements may have used any of our builds. Put on one zero, their energies agreed within 0.13 meV per atom in nine of ten, but about one magnetic run in fifty ended in another state."}, "notes": ["The values with spin–orbit coupling rest on a further run, with no atom moved. All the others leave it out.", "The hull is built from a list of measured and predicted phases of these elements, in the same method. Most of those were relaxed by a learned potential and then loosely by DFT, which in a few left the potential's cell as it was.", "In our tests the cohesive energies of 22 transition metals missed by 0.4 eV per atom on average, and a compound carries its elements' errors in proportion.", "The states at the Fermi level are averaged over about 0.1 eV.", "A label such as Ca1 counts that element's sites, in the structure's order.", "The formation energy is relative to fcc Ca, fcc Ag and grey Sn.", "Our list of phases has no other structure of this formula, so none was compared.", "r²SCAN puts grey tin, the reference for Sn, about 0.1 eV per atom too far below white tin, the metal (against the real difference in Mehl et al., arXiv:2010.07168). So a metal's formation energy can be about 0.1 eV too high for each Sn atom, as our fit to measured intermetallics also finds, with a wide scatter. That changes its energy above the hull only where elemental Sn is a competing phase."], "structure": {"cell": {"a": 11.184, "b": 4.783, "c": 10.976, "beta": 95.72}, "sites": [["Ca", "2a", 0, 0, 0], ["Ca", "2a", 0.209, 0, 0.2796], ["Ca", "2a", 0.5028, 0, 0.4843], ["Ca", "2a", 0.7082, 0, 0.7845], ["Ag", "2a", 0.2068, 0, 0.576], ["Ag", "2a", 0.4164, 0, 0.7884], ["Ag", "2a", 0.4976, 0, 0.1889], ["Ag", "2a", 0.7127, 0, 0.0814], ["Ag", "2a", 0.9183, 0, 0.2789], ["Sn", "2a", 0.2941, 0, 0.9964], ["Sn", "2a", 0.7982, 0, 0.4926], ["Sn", "2a", 0.9976, 0, 0.6961]], "relaxed_in": "r²SCAN", "before_relaxation": {"source": "a guess, made by putting other elements into a known structure and scaling its cell", "space_group": "Cm", "cell": {"a": 11.16, "b": 4.726, "c": 11.12, "beta": 94.69}, "sites": [["Ca", "2a", 0, 0, 0], ["Ca", "2a", 0.2004, 0, 0.2839], ["Ca", "2a", 0.4953, 0, 0.4934], ["Ca", "2a", 0.7011, 0, 0.7887], ["Ag", "2a", 0.1954, 0, 0.579], ["Ag", "2a", 0.413, 0, 0.7941], ["Ag", "2a", 0.4921, 0, 0.1928], ["Ag", "2a", 0.7161, 0, 0.0737], ["Ag", "2a", 0.9038, 0, 0.3057], ["Sn", "2a", 0.2967, 0, 0.9989], ["Sn", "2a", 0.7945, 0, 0.5149], ["Sn", "2a", 0.9827, 0, 0.6947]]}}, "values": {"formation_energy_eV_per_atom": -0.482, "energy_above_hull_meV_per_atom": 14, "cohesive_energy_eV_per_atom": 3.19, "band_gap_eV": 0.0, "states_at_fermi_level_per_eV_per_atom": 0.31, "unenhanced_sommerfeld_coefficient_mJ_per_K2_per_mol_of_atoms": 0.73, "density_g_per_cm3": 6.0, "volume_Å3_per_atom": 24.34, "magnetic_order": "none", "formation_energy_with_spin_orbit_eV_per_atom": -0.483, "band_gap_with_spin_orbit_eV": 0.0, "states_at_fermi_level_with_spin_orbit_per_eV_per_atom": 0.31, "dimensions_of_bonding": 3, "is_polar": true, "nearest_neighbours_Å": {"Ag–Sn": 2.75, "Ag–Ag": 2.77, "Ca–Ag": 3.17}, "neighbours": {"Ca1": "8 Ag at 3.17 to 3.43 Å, 4 Sn (1 at 3.29, 2 at 3.32 and 1 at 3.33 Å) and 2 Ca at 3.67 and 3.83 Å", "Ca2": "9 Ag at 3.24 to 3.47 Å, 3 Sn (1 at 3.34 and 2 at 3.42 Å) and 2 Ca at 3.67 and 3.79 Å", "Ca3": "7 Ag at 3.24 to 3.57 Å, 5 Sn (1 at 3.30, 2 at 3.32 and 2 at 3.34 Å) and 2 Ca at 3.79 and 3.82 Å", "Ca4": "6 Ag at 3.25 to 3.33 Å, 6 Sn at 3.41 to 3.47 Å and 2 Ca at 3.82 and 3.83 Å", "Ag1 and Ag2": "3 Sn at 2.78 to 2.80 Å, 1 Ag at 3.14 Å and 6 Ca at 3.26 to 3.57 Å", "Ag3": "3 Ag (2 at 2.77 and 1 at 2.78 Å), 1 Sn at 2.95 Å and 6 Ca at 3.17 to 3.47 Å", "Ag4": "2 Sn at 2.75 Å, 2 Ag at 2.78 and 3.00 Å and 6 Ca at 3.24 to 3.43 Å", "Ag5": "3 Ag (2 at 2.77 and 1 at 3.00 Å), 1 Sn at 2.82 Å and 6 Ca at 3.25 to 3.36 Å", "Sn1": "4 Ag (2 at 2.75, 1 at 2.78 and 1 at 2.95 Å) and 6 Ca at 3.29 to 3.41 Å", "Sn2 and Sn3": "3 Ag at 2.78 to 2.82 Å, 1 Sn at 2.99 Å and 6 Ca at 3.30 to 3.47 Å"}, "lowest_mixture_of_other_formulas": [{"formula": "CaAgSn", "space_group": "Imm2", "share_of_atoms": 0.667, "formation_energy_eV_per_atom": -0.566, "structure_is_by_analogy": true}, {"formula": "Ca2Ag7", "space_group": "Cmcm", "share_of_atoms": 0.25, "formation_energy_eV_per_atom": -0.218, "structure_is_from": "the Materials Project"}, {"formula": "Ca2Sn", "space_group": "Pnma", "share_of_atoms": 0.083, "formation_energy_eV_per_atom": -0.766, "structure_is_from": "the Materials Project"}], "energy_above_that_mixture_meV_per_atom": 14}, "notes_on_the_results": {"notes": ["DFT reaches this structure both by itself and after a learned potential has taken the relaxation's first steps. No distortion of lower symmetry was looked for, except any that an order of spins or orbitals brings, so the crystal may be unstable against one.", "No lower state came from starting with parallel spins."]}, "run_times": {"relaxation_and_ground_state": ["The learned potential PET-MAD, first guess at the structure, which DFT may not use (12 atoms): 10 s on 4 vCPUs (AMD EPYC).", "r²SCAN single point, 3 runs (12 atoms): from 26 s (30 k-points, spin-polarised) to 32 s (128 k-points, light settings) on 4 vCPUs, summing to 86 s.", "r²SCAN single point, 3 runs (12 atoms): from 13 s (128 k-points, spin-polarised, light settings) to 26 s (384 k-points) on 16 vCPUs (AMD EPYC), summing to 58 s.", "r²SCAN relaxation, 2 runs (12 atoms, 5 steps): 10 s (48 k-points) and 19 s (144 k-points) on 16 vCPUs (AMD EPYC).", "r²SCAN single point with band energies (12 atoms, 160 k-points, bands at 236 k-points): 58 s on 16 vCPUs (Intel Xeon).", "r²SCAN single point with density of states (12 atoms, 72 k-points, 576-point k-mesh for the density of states): 20 s on 16 vCPUs (AMD EPYC).", "r²SCAN+SOC single point with density of states (12 atoms, 72 k-points, 576-point k-mesh for the density of states): 97 s on 16 vCPUs (AMD EPYC).", "Together these used 76 vCPU-minutes."]}}